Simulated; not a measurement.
{"formula": "Tl2YUSe4", "space_group": "P2/m", "property": "effective masses", "method": {"name": "r²SCAN+rVV10 without spin–orbit coupling or phonons, as the bare bands' conductivity masses, averaged over each edge's carriers at 300 K", "program": "The DFT code and BoltzTraP2 26.3.1", "known_error": "We have no test on magnets or on f bands, whose masses depend strongly on the functional."}, "notes": ["A carrier's mass is the harmonic mean over directions.", "The distance to the next band is the least at one k-point, among the states within 0.1 eV of the edge.", "The moments are held in their order, which a real crystal may have lost at 300 K. Another order, even of nearly the same energy, can halve or double a heavy mass.", "Values are capped at 50 mₑ. A heavier mass is only rough, and the interpolation's noise can make it far too light.", "In reality an actinide's 5f bands are much changed by spin–orbit coupling and by correlation, which are left out, so the figures for any edge that is made of them are only a rough guide.", "The remaining notes are on the crystal's structure and ground state.", "A partly filled 5f shell has several states in r²SCAN, and a calculation can end in one that is up to 0.1 eV per atom above the lowest, with another gap and another ranking of the magnetic orders.", "The ground state's moments on uranium are the spins alone, without the orbital moments that spin–orbit coupling brings. The real moments on uranium, and their order, may be quite different, or they may vanish.", "r²SCAN puts the filled 5f levels of uranium too high and the empty ones too low, so the real gap may be much wider than r²SCAN's.", "With spin–orbit coupling a gap in r²SCAN+rVV10 is usually too narrow, so it needn't be nearer the real one than the gap without.", "r²SCAN+rVV10 can choose the wrong magnetic order, or give one to a crystal that really has none."], "caution": "Some of these results are doubtful; see the notes after them.", "structure": {"cell": {"a": 7.259, "b": 4.182, "c": 8.09, "beta": 107.32}, "sites": [["Tl", "1a", 0, 0, 0], ["Tl", "1e", 0.5, 0.5, 0], ["Y", "1f", 0, 0.5, 0.5], ["U", "1g", 0.5, 0, 0.5], ["Se", "2m", 0.2306, 0, 0.7074], ["Se", "2n", 0.2573, 0.5, 0.2893]], "relaxed_in": "r²SCAN+rVV10", "starting_structure": "a calculated one from the Alexandria database"}, "values": {"electron_mass_mₑ": 0.65, "electron_masses_by_direction_mₑ": {"along b": 0.37, "along a": 0.54, "normal to the ab plane": "over 50"}, "electron_density_of_states_mass_mₑ": 2.1, "effective_density_of_conduction_states_at_300_K_per_cm3": 7.7e+19, "distance_to_the_next_conduction_band_of_its_spin_eV": 0.05, "hole_mass_mₑ": 0.88, "hole_masses_by_direction_mₑ": {"along b": 0.29, "at 2° from a": "over 50", "at 2° from the normal to the ab plane": "over 50"}, "hole_density_of_states_mass_mₑ": 3.6, "effective_density_of_valence_states_at_300_K_per_cm3": 1.7e+20, "distance_to_the_next_valence_band_of_its_spin_eV": 0.2}, "ground_state": {"method": "r²SCAN+rVV10", "program": "dft", "energy_above_hull_meV_per_atom": 12, "magnetic_order": "antiferromagnetic"}, "notes_on_the_results": {"notes": ["Spin–orbit coupling, which is left out, takes much of r²SCAN+rVV10's gap, so the real masses may be far from these, and even several times lighter.", "Electrons: 0.37 mₑ along b, 0.54 along a and 83 normal to the ab plane, with a harmonic mean of 0.65. Their density-of-states mass, with all bands and valleys, is 2.11 mₑ. At the edge's own wavevector, the next band of its spin lies 0.06 eV higher. Among the states within 0.1 eV of the edge, that vertical distance falls to about 0.05 eV.", "Holes: 0.29 mₑ along b, 520 at 2° from a and 7800 at 2° from the normal to the ab plane, with a harmonic mean of 0.88. Their density-of-states mass, with all bands and valleys, is 3.65 mₑ. At the edge's own wavevector, the next band of its spin lies 0.29 eV lower. Among the states within 0.1 eV of the edge, that vertical distance falls to about 0.20 eV.", "The gap of these bands, 0.37 eV, is well under HSE06's, 1.01, so a light band's mass is probably too light.", "The magnetic cell is twice as large as the crystal's primitive cell. That folds the bands, so the next band can be the same one, brought from another wavevector."]}, "run_times": {"this_property": ["r²SCAN+rVV10 single point with band energies, 7 runs (16 atoms, 84 k-points, spin-polarised): from 4.4 min (bands at 1 k-point) to 10 min (bands at 256 k-points) on 16 vCPUs, summing to 52 min.", "BoltzTraP2, band interpolation and Boltzmann transport (16 atoms, 18 bands, 767 irreducible k-points): 22 s on 4 vCPUs (AMD EPYC).", "Together these used 14 vCPU-hours."]}}